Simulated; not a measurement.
{"formula": "Rb2BaU2O7", "space_group": "I4/mmm", "property": "effective masses", "method": {"name": "r²SCAN+U without spin–orbit coupling or phonons, as the bare bands' conductivity masses, averaged over each edge's carriers at 300 K", "program": "The DFT code and BoltzTraP2 26.3.1"}, "notes": ["A carrier's mass is the harmonic mean over directions.", "The distance to the next band is the least at one k-point, among the states within 0.1 eV of the edge.", "The moments are held in their order, which a real crystal may have lost at 300 K. Another order, even of nearly the same energy, can halve or double a heavy mass.", "Values are capped at 50 mₑ. A heavier mass is only rough, and the interpolation's noise can make it far too light.", "These masses can depend strongly on the U, and with the same U two codes differed by a quarter in one of our tests. Real carriers in such a crystal may hop as small polarons, which are left out.", "In reality an actinide's 5f bands are much changed by spin–orbit coupling and by correlation, which are left out, so the figures for any edge that is made of them are only a rough guide.", "The remaining notes are on the crystal's structure and ground state.", "The ground state's moments on uranium are the spins alone, without the orbital moments that spin–orbit coupling brings. The real moments on uranium, and their order, may be quite different, or they may vanish.", "In our tests on UO₂, CeO₂ and CeF₃, the gap in r²SCAN+U was about 1 to 3 eV too narrow (against the measured gaps in Chen and Kaltsoyannis, J. Phys. Chem. C 126, 11426, 2022; Lukens et al., Chemical Science, 2023; and Itoh et al., Journal of Luminescence, 2009).", "With spin–orbit coupling a gap in r²SCAN+U is usually too narrow, so it needn't be nearer the real one than the gap without.", "r²SCAN+U can choose the wrong magnetic order, or give one to a crystal that really has none."], "caution": "Some of these results are doubtful; see the notes after them.", "values": {"electron_mass_mₑ": 4.3, "electron_masses_by_direction_mₑ": {"in the ab plane": 2.8, "along c": "over 50"}, "electron_density_of_states_mass_mₑ": 9.9, "effective_density_of_conduction_states_at_300_K_per_cm3": 7.8e+20, "distance_to_the_next_conduction_band_of_its_spin_eV": 0.0, "hole_mass_mₑ": "over 50", "hole_masses_by_direction_mₑ": {"in the ab plane": "over 50", "along c": "over 50"}, "hole_density_of_states_mass_mₑ": 38, "effective_density_of_valence_states_at_300_K_per_cm3": 5.9e+21, "distance_to_the_next_valence_band_of_its_spin_eV": 0.0}, "structure": {"cell": {"a": 4.386, "c": 22.818}, "sites": [["Rb", "4e", 0, 0, 0.1927], ["Ba", "2a", 0, 0, 0], ["U", "4e", 0, 0, 0.4039], ["O", "2b", 0, 0, 0.5], ["O", "4e", 0, 0, 0.3171], ["O", "8g", 0, 0.5, 0.0867]], "relaxed_in": "r²SCAN+U (U = 1 eV on uranium)", "starting_structure": "a calculated one from the Alexandria database"}, "ground_state": {"method": "r²SCAN+U", "program": "dft", "energy_above_hull_meV_per_atom": 0, "magnetic_order": "antiferromagnetic"}, "notes_on_the_results": {"notes": ["Electrons: 2.84 mₑ in the ab plane and 630 along c, with a harmonic mean of 4.25. Their density-of-states mass, with all bands and valleys, is 9.90 mₑ. At the edge's own wavevector, the next band of its spin lies 0.01 eV higher. Among the states within 0.1 eV of the edge, that vertical distance falls to zero.", "Holes: 220 mₑ in the ab plane and 57000 along c, with a harmonic mean of 330. Their density-of-states mass, with all bands and valleys, is 37.9 mₑ. Two bands of one spin meet at the edge, to within 5 meV.", "The magnetic cell is twice as large as the crystal's primitive cell. That folds the bands, so the next band can be the same one, brought from another wavevector."], "on_the_method": {"known_error": "We have no test on magnets or on bands as narrow as its electrons' and holes', whose masses depend strongly on the functional and the U, and whose real carriers often hop as small polarons."}}, "run_times": {"this_property": ["r²SCAN+U single point with band energies, 5 runs (24 atoms, 100 k-points, spin-polarised): from 38 s (bands at 35 k-points) to 4.2 min (bands at 320 k-points) on 16 vCPUs, summing to 13 min.", "BoltzTraP2, band interpolation and Boltzmann transport (24 atoms, 22 bands, 401 irreducible k-points): 6 s on 4 vCPUs (AMD EPYC).", "Together these used 3.5 vCPU-hours."]}}